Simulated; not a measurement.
{"formula": "C9H12N2O5", "space_group": "C2", "property": "orbital make-up of the electronic states", "method": {"name": "r²SCAN+rVV10, with Löwdin's projections of the states", "program": "our DFT code", "known_error": "In our tests on 61 crystals, our DFT code and VASP agreed within 0.05 eV on a centre and 1 point on a share nine times in ten, but another choice of orbitals often changes a share by 10 to 60% of itself, and typically moves a centre by 0.1 eV, or by 0.3 for an early metal's d and 0.7 for a metal's p."}, "notes": ["Our DFT code projects the states on free atoms' orbitals, made orthogonal by Löwdin's method, and our own script averages over energy, so counts and shares are approximate.", "A shell's centre is the mean energy of the middle 80% of its filled states, over all its element's atoms, and its marks are the means around their 10% and 90% points. Its count includes its share of the bonds, so a formally empty shell has one too.", "Energies are from the valence-band top, and states are counted down to −12 eV. A shell may have gaps between its marks, so its centre is a mean and needn't be a level. Weight in a distant band can pull a mark far out, and the centre too.", "The shares of the highest filled and the lowest empty state are means over any states that are degenerate with them. Those within 0.3 eV can differ, since a flatter band nearby can outweigh that state.", "The rest of the states lies in shells that aren't named, such as most elements' outer s, or in no orbital, as between the atoms.", "The remaining notes are on the crystal's structure and ground state.", "In a crystal of molecules, the gap in r²SCAN+rVV10 was typically 35 to 45% narrower than by G₀W₀ in our tests."], "caution": "Some of these results are doubtful; see the notes after them.", "values": {"filled_shells": {"C 2p": {"electrons_per_atom": 2.5, "centre_eV": -5.79, "lower_mark_eV": -9.9, "upper_mark_eV": -2.7}, "H 1s": {"electrons_per_atom": 0.6, "centre_eV": -6.61, "lower_mark_eV": -10.8, "upper_mark_eV": -3.3}, "O 2p": {"electrons_per_atom": 4.7, "centre_eV": -4.27, "lower_mark_eV": -8.5, "upper_mark_eV": -0.8}, "N 2p": {"electrons_per_atom": 3.9, "centre_eV": -6.77, "lower_mark_eV": -10.2, "upper_mark_eV": -1.7}}, "shares_within_0.3_eV_of_the_valence_band_top_percent": {"O 2p": 69, "C 2p": 25, "N 2p": 1, "H 1s": 1, "the rest": 4}, "shares_within_0.3_eV_of_the_conduction_band_bottom_percent": {"C 2p": 68, "O 2p": 29, "the rest": 3}, "shares_of_the_highest_filled_state_percent": {"O 2p": 70, "C 2p": 24, "N 2p": 2, "H 1s": 1, "the rest": 3}, "shares_of_the_lowest_empty_state_percent": {"C 2p": 68, "O 2p": 27, "the rest": 4}}, "structure": {"cell": {"a": 25.761, "b": 5.898, "c": 6.371, "beta": 100.89}, "sites": [["C", "4c", 0, 0, 0.2563], ["C", "4c", 0.0217, 0.2256, 0.788], ["C", "4c", 0.0529, 0.9083, 0.8387], ["C", "4c", 0.0731, 0.1402, 0.8882], ["C", "4c", 0.1202, 0.4272, 0.4899], ["C", "4c", 0.1522, 0.755, 0.3144], ["C", "4c", 0.1742, 0.4959, 0.6117], ["C", "4c", 0.1771, 0.7466, 0.5533], ["C", "4c", 0.1936, 0.7214, 0.1763], ["H", "4c", 0.0297, 0.5483, 0.8023], ["H", "4c", 0.0761, 0.6314, 0.2548], ["H", "4c", 0.0892, 0.4827, 0.573], ["H", "4c", 0.1174, 0.4579, 0.1575], ["H", "4c", 0.1147, 0.248, 0.4505], ["H", "4c", 0.1299, 0.9099, 0.2702], ["H", "4c", 0.1527, 0.8469, 0.6421], ["H", "4c", 0.1774, 0.4688, 0.7828], ["H", "4c", 0.1792, 0.0424, 0.0625], ["H", "4c", 0.2052, 0.3999, 0.5562], ["H", "4c", 0.217, 0.8162, 0.5862], ["H", "4c", 0.2342, 0.9149, 0.9902], ["O", "4c", -0.0008, 0.4251, 0.2455], ["O", "4c", 0.0436, 0.9174, 0.3315], ["O", "4c", 0.0715, 0.714, 0.8708], ["O", "4c", 0.1155, 0.2237, 0.9831], ["O", "4c", 0.2159, 0.536, 0.173], ["N", "4c", 0.1133, 0.5617, 0.2854], ["N", "4c", 0.2046, 0.9085, 0.0759]], "relaxed_in": "r²SCAN+rVV10", "starting_structure": "a measured one from the Crystallography Open Database"}, "ground_state": {"method": "r²SCAN+rVV10", "program": "our DFT code", "energy_above_hull_meV_per_atom": 212, "magnetic_order": "none"}, "notes_on_the_results": {"notes": ["What a shell has below the lowest energy that is counted, as in the 2s bands of N, O and F, is left out, so its count can be short. That limit may run through a band here, so the marks and centres of H 1s and N 2p may depend on it.", "The remaining notes are on the crystal's structure and ground state.", "Its volume ends 5% smaller than in the measured structure from which it began. The calculation leaves out thermal and zero-point expansion."]}, "run_times": {"this_property": ["Our DFT code, r²SCAN+rVV10 single point with density of states (56 atoms, 100 k-points, 900-point k-mesh for the density of states): 7.1 min on 16 vCPUs (Intel Xeon)."]}}